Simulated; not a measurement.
{"formula": "LiTiCoSi", "space_group": "F-43m", "property": "refractive index and optical absorption", "method": {"name": "r²SCAN by independent particles, moved to HSE06's gap, without excitons, local fields, phonons or spin–orbit coupling", "program": "dft", "known_error": "In our tests on 54 crystals with direct gaps over 1.2 eV, it missed the refractive index measured below the gap by 3% on average, while Abbe numbers were about a quarter too high, and absorption near the edge was often only half the measured."}, "notes": ["The onsets share the error of HSE06's gap. In our tests on eight compounds of Cr, Fe, Co or Ni without moments, HSE06's gap was always wider than the measured one, by 0.5 to 2.3 eV, about as much as it lay above plain r²SCAN's.", "The remaining notes are on the crystal's structure and ground state.", "In an intermetallic compound, boride, carbide or silicide of a transition metal, the gap in r²SCAN can be too wide as well as too narrow."], "caution": "Some of these results are doubtful; see the notes after them.", "structure": {"cell": {"a": 5.701}, "sites": [["Li", "4a", 0, 0, 0], ["Ti", "4c", 0.25, 0.25, 0.25], ["Co", "4b", 0.5, 0.5, 0.5], ["Si", "4d", 0.75, 0.75, 0.75]], "relaxed_in": "r²SCAN", "starting_structure": "a calculated one from the Open Quantum Materials Database"}, "values": {"refractive_index_at_long_wavelengths": 4.13, "electronic_permittivity": 17.1, "refractive_index_at_589_nm": 5.34, "abbe_number": null, "onset_of_direct_absorption_at_1_per_μm_eV": 2.42, "onset_above_band_gap_eV": 0.43, "onset_of_direct_absorption_at_10_per_μm_eV": 2.47, "direct_absorption_at_589_nm_per_μm": 0, "efficiency_of_an_ideal_solar_cell_0.5_μm_thick_by_direct_absorption_percent": 11.2}, "ground_state": {"method": "r²SCAN", "program": "dft", "energy_above_hull_meV_per_atom": 0, "magnetic_order": "none"}, "notes_on_the_results": {"notes": ["Every transition is moved up by 0.52 eV, which makes the least direct gap 2.42 eV, as in HSE06. The band gap in HSE06 is 1.99 eV, and without phonons nothing is absorbed between the two.", "The transition across r²SCAN's least direct gap, at W, is weak: its Kane energy 2|p|²/m is 0.63 eV, as a mean over polarisations. The first transition at that point whose mean Kane energy is 1 eV or more lies 0.41 eV higher. But absorption is strong just above that gap, so the transition across the least direct gap doesn't describe the edge.", "Up to 9 eV, the mean ε₂, smoothed by 0.1 eV, has peaks of 43 at 3.0 eV, 21 at 4.0 eV, 20 at 4.5 eV and 13 at 6.4 eV.", "The index rises by 3.2510 from 656 to 486 nm, for an Abbe number of 1.3, which doesn't count, since the crystal absorbs at or near those wavelengths.", "Sunlight (AM1.5G) offers 14.7 mA/cm² above the band gap of 1.99 eV, of which a film 500 nm thick on a mirror, with no reflection at its front, absorbs 7.3 by direct transitions. With only the radiative loss of a perfect absorber with that gap, a film's efficiency would be 11.2%. With so indirect a gap a real film also absorbs with a phonon's help, as silicon does, and could be far more efficient."]}, "run_times": {"this_property": ["HSE06 single point with band energies (4 atoms, 6×6×6 k-mesh, bands at 3 k-points): 7 s on 16 vCPUs (AMD EPYC).", "r²SCAN single point with independent-particle optics (4 atoms, 7×7×7 k-mesh, 40 bands, k·p interpolation between the k-points): 18 s on 4 vCPUs (Intel Xeon).", "r²SCAN single point with independent-particle optics (4 atoms, 7×7×7 k-mesh, 1 k-point for the optics, 17 empty bands): 5 s on 4 vCPUs (Intel Xeon).", "Together these used 3.4 vCPU-minutes."]}}